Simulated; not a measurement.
{"formula": "BiN2F3", "space_group": "P2_1/m", "property": "surface energy and band edges", "of": {"face": "(1 0 -4)", "termination": "3 F (out of BiN2F3), with BiN2 (out of BiN2F3) at 0.39 Å and BiN2F3 at 1.52 Å beneath it as cut"}, "method": {"name": "r²SCAN+rVV10 on a slab, with HSE06 for the band edges that are marked so", "program": "dft", "known_error": "In our tests on ten faces, ionisation energies were on average 0.4 eV off in HSE06 and 0.8 in r²SCAN, and up to 1.1 and 1.7 too low (MgO), and seven faces' affinities 0.3 and 0.4 eV off on average, and up to 0.9 and 1.2; the surface energy is untested."}, "notes": ["The band edges are the crystal's own, and leave out the face's states in the gap.", "Layers, chains or molecules can stay where the learned potential left them, with forces under the limit, so the outer atoms' moves are unsure.", "The cut isn't flat, but goes round some atoms.", "The cut breaks 1.4 Bi–F (2.16 Å) bonds per nm², for the two new faces together.", "The slab is bare and stoichiometric. A learned potential (PET-OMat) chose its cut and starting positions, from which r²SCAN+rVV10 relaxed it, with its middle held. A reconstruction may have been missed.", "The remaining notes are on the crystal's structure and ground state.", "Without spin–orbit coupling, the gap in r²SCAN+rVV10 of a compound of Pb, Bi or Po can be far wider than the real one, as it is in PbTe and Bi₂Te₃.", "With spin–orbit coupling a gap in r²SCAN+rVV10 is usually too narrow, so it needn't be nearer the real one than the gap without."], "caution": "Some of these results are doubtful; see the notes after them.", "structure": {"cell": {"a": 4.421, "b": 7.145, "c": 6.659, "beta": 86.03}, "sites": [["Bi", "2e", -0.0869, 0.25, 0.0629], ["N", "2e", 0.257, 0.25, 0.4631], ["N", "2e", 0.4801, 0.25, 0.5246], ["F", "2e", 0.399, 0.25, -0.0042], ["F", "4f", -0.0654, 0.0556, 0.8206]], "relaxed_in": "r²SCAN+rVV10", "starting_structure": "a calculated one from the Alexandria database", "slab": {"atoms": 132, "thickness_A": 16.7, "surface_cell": {"a": 7.14, "b": 19.32, "gamma": 90.0}}}, "values": {"surface_energy_J_per_m2": 0.23, "ionisation_energy_eV": 8.18, "electron_affinity_eV": 2.84, "ionisation_energy_hse06_eV": 8.77, "electron_affinity_hse06_eV": 2.46, "gap_at_face_eV": 4.95, "filled_surface_states_above_valence_top_eV": 0.28, "empty_surface_states_below_conduction_bottom_eV": 0.1, "tensile_surface_stress_averaged_over_directions_N_per_m": 0.0, "outer_atoms_move_out_from_slab_middle_A": {"F": {"least": -0.55, "greatest": -0.01}}}, "ground_state": {"method": "r²SCAN+rVV10", "program": "dft", "energy_above_hull_meV_per_atom": 102, "magnetic_order": "none"}, "notes_on_the_results": {"notes": ["The values leave out spin–orbit coupling, which takes the crystal's gap from 5.33 to 4.72 eV, and can move both band edges.", "Another cut of this face, which the learned potential puts about as low or lower, wasn't calculated to the end or failed a check.", "The remaining notes are on the crystal's structure and ground state.", "The crystal's relaxation moved far from the starting structure."]}, "run_times": {"this_property": ["The learned potential PET-OMat, first guess at the structure, which DFT may not use (12 atoms): 11 s on 4 vCPUs (Intel Xeon).", "The learned potential PET-OMat, screening and relaxations of candidate slabs, 3 runs (at most 128 atoms): from 2.4 min (1 face) to 7.2 min (15 faces) on 16 vCPUs (Intel Xeon), summing to 13 min.", "r²SCAN+rVV10 relaxation in a fixed cell, 10 runs (cell with vacuum): from 9 s (36 atoms, 12 k-points, 2 steps) to 3.1 min (84 atoms, 3 k-points, 21 steps) on 16 vCPUs, summing to 12 min.", "r²SCAN+rVV10 single point, 12 runs (cell with vacuum): from 5 s (24 atoms, 15 k-points) to 56 s (84 atoms, 6 k-points) on 16 vCPUs, summing to 4.8 min.", "r²SCAN+rVV10 single point, 5 runs: from 9 s (12 atoms, 60 k-points) to 18 s (24 atoms, 6 k-points, cell with vacuum) on 4 vCPUs (Intel Xeon), summing to 66 s.", "r²SCAN+rVV10 single point with band energies, 4 runs (cell with vacuum): from 16 s (36 atoms, 15 k-points, bands at 26 k-points) to 5.1 min (132 atoms, 6 k-points, bands at 10 k-points) on 16 vCPUs, summing to 6.5 min.", "r²SCAN+rVV10 single point with band energies, 2 runs (12 atoms, bands at 1 k-point): 7 s (24 k-points) and 8 s (45 k-points) on 4 vCPUs (Intel Xeon).", "HSE06 single point with band energies (12 atoms, 24 k-points, bands at 3 k-points): 7 s on 16 vCPUs (AMD EPYC).", "HSE06 single point, 4 runs (cell with vacuum): from 24 s (24 atoms, 6 k-points) to 1.9 min (84 atoms, 2 k-points) on 16 vCPUs, summing to 3.5 min.", "Together these used 11 vCPU-hours.", "These runs were for 6 cuts of its faces together."]}}